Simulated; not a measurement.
{"formula": "YMnGeO5", "space_group": "P-1", "property": "lattice thermal conductivity", "of": {"temperature_K": 300}, "method": {"name": "the phonons' Boltzmann equation with three-phonon, four-phonon and isotope scattering but none by spins, and wave-like tunnelling between branches, on forces from r²SCAN+U", "program": "The DFT code, phono3py 4.13 and FourPhonon 1.3, with our own scripts for the force constants", "known_error": "In our test of r²SCAN near 300 K on 44 crystals that are bonded in three dimensions, it lay typically 13% above single crystals' measured values and 50% above polycrystals', and one in ten was off by a factor of 2. None of those was a metal or a magnet, or held hydrogen."}, "notes": ["The crystal is taken as perfectly ordered, and any mixing of its elements on one kind of site, as in a solid solution, would usually lower the conductivity, and greatly if their masses differ widely.", "The conductivity is a mean over directions, for the perfect lattice as it is at 0 K, whether or not that survives to this temperature.", "The force constants were fitted to the forces in 70 randomly displaced supercells, with Born charges found by perturbation theory with PBEsol+U, on the crystal as relaxed in that, with a U of 3.9 eV on Mn.", "The forces are those of the antiferromagnetic state that was calculated, at 0 K. Heat that the spins carry is left out, and so is their scattering of phonons. That scattering would lower the lattice's part, above all where the spins are disordered. In our test at 300 K, MnF₂, MnO and MnTe, and NiO and Fe₂O₃ with a U, came out at 0.7 to 1.4 times their measured conductivities, but Cr₂O₃ at 3.4 times.", "The strongest bonds set the cubic forces' share, which says little of a loosely held atom.", "The carriers' medians are weighted by the heat that each mode carries, and that of the free path needn't be the product of the other two. These medians follow whichever modes still carry the heat, so more scattering can raise them.", "Branches are counted from the lowest at each wavevector.", "The phonons' mesh has 441 wavevectors, and a listed mode's share of the heat is that of all its equivalent wavevectors together. The modes nearest Γ also stand for the longer waves that the mesh misses, so their shares, and those of the lowest frequencies, depend on the mesh.", "Tunnelling between branches is in the conductivity, and is left out of the shares of the heat and of the medians.", "An element's sites are numbered in the order in which the structure lists them.", "The heat capacity and the diffusivity too are the vibrations' alone.", "Wavevectors q are in the reciprocal axes of the conventional cell.", "The remaining notes are on the crystal's structure and ground state.", "In our tests on oxides, the gap in r²SCAN with a U missed measured ones by 0.5 eV on average, and was about as often too wide as too narrow.", "r²SCAN+U can choose the wrong magnetic order, or give one to a crystal that really has none."], "structure": {"cell": {"a": 5.502, "b": 5.709, "c": 6.867, "alpha": 107.1, "beta": 98.29, "gamma": 108.1}, "sites": [["Y", "2i", 0.3531, 0.6999, 0.2247], ["Mn", "1a", 0, 0, 0], ["Mn", "1b", 0, 0, 0.5], ["Ge", "2i", 0.3068, 0.6609, 0.7383], ["O", "2i", 0.0368, 0.6534, 0.8512], ["O", "2i", 0.0867, 0.9225, 0.2401], ["O", "2i", 0.2892, 0.3457, 0.5925], ["O", "2i", 0.3269, 0.8603, 0.5877], ["O", "2i", 0.4271, 0.2507, 0.0419]], "relaxed_in": "r²SCAN+U (U = 1.7 eV on Mn)", "starting_structure": "a calculated one from the Open Quantum Materials Database"}, "values": {"conductivity_W_per_m_K": 3.9, "conductivity_by_axis_W_per_m_K": {"a": 3.5, "b": 4.3, "c": 3.9}, "principal_conductivities_W_per_m_K": [3.3, 3.9, 4.4], "isotopically_pure_conductivity_W_per_m_K": 3.9, "conductivity_in_100_nm_grains_W_per_m_K": 3.0, "conductivity_by_axis_within_one_100_nm_grain_W_per_m_K": {"a": 2.9, "b": 3.3, "c": 3.1}, "frequency_below_which_heat_is_carried_in_100_nm_grains_cm-1": {"50%": 88, "90%": 333}, "percent_of_heat_by_the_lowest_three_branches_in_100_nm_grains": 57, "lattice_thermal_diffusivity_mm2_per_s": 1.5, "isochoric_heat_capacity_MJ_per_m3_K": 2.62, "heat_carriers": {"median_free_path_nm": 15, "median_speed_km_per_s": 3.1, "median_lifetime_ps": 4.7, "percent_of_heat_capacity_that_carries_half_the_heat": 0.9}, "frequency_below_which_heat_is_carried_cm-1": {"50%": 66, "90%": 288}, "percent_of_heat_by_frequency_cm-1": {"0 to 50": 28, "50 to 100": 37, "100 to 150": 12, "150 to 200": 7, "200 to 250": 4, "250 to 300": 3, "300 to 350": 3, "350 to 400": 2, "400 to 450": 1, "over 450": 4}, "percent_of_heat_by_branch": {"1": 17, "2": 32, "3": 17, "4": 3, "5": 3, "6": 2, "7 to 48": 26}, "modes_that_carry_the_most_heat": [{"branch": 2, "at": "q = (0, 0, 1/7)", "equivalent_wavevectors": 2, "frequency_cm-1": 27, "speed_km_per_s": 3.9, "lifetime_ps": 45, "percent_of_heat": 3.4}, {"branch": 2, "at": "q = (1/9, −1/7, 0)", "equivalent_wavevectors": 2, "frequency_cm-1": 34, "speed_km_per_s": 3.5, "lifetime_ps": 43, "percent_of_heat": 3.1}, {"branch": 3, "at": "q = (0, 1/7, −1/7)", "equivalent_wavevectors": 2, "frequency_cm-1": 66, "speed_km_per_s": 6.4, "lifetime_ps": 13, "percent_of_heat": 2.9}, {"branch": 3, "at": "q = (0, 0, 1/7)", "equivalent_wavevectors": 2, "frequency_cm-1": 51, "speed_km_per_s": 6.4, "lifetime_ps": 14, "percent_of_heat": 2.7}, {"branch": 3, "at": "q = (0, 1/7, 0)", "equivalent_wavevectors": 2, "frequency_cm-1": 64, "speed_km_per_s": 6.3, "lifetime_ps": 9.3, "percent_of_heat": 2.1}, {"branch": 2, "at": "q = (0, 1/7, −1/7)", "equivalent_wavevectors": 2, "frequency_cm-1": 39, "speed_km_per_s": 3.9, "lifetime_ps": 21, "percent_of_heat": 1.8}, {"branch": 2, "at": "q = (1/9, 0, 0)", "equivalent_wavevectors": 2, "frequency_cm-1": 27, "speed_km_per_s": 3.8, "lifetime_ps": 25, "percent_of_heat": 1.8}, {"branch": 2, "at": "q = (1/9, 0, −1/7)", "equivalent_wavevectors": 2, "frequency_cm-1": 34, "speed_km_per_s": 3.8, "lifetime_ps": 26, "percent_of_heat": 1.8}], "heat_capacity_weighted_anharmonic_linewidth_percent_of_frequency": 2.2, "cubic_forces_at_classical_thermal_displacements_percent_of_harmonic": 14, "four_phonon_percent_of_heat_carrying_phonons_scattering": 13, "tunnelling_percent_of_conductivity": 12}, "ground_state": {"method": "r²SCAN+U", "program": "dft", "energy_above_hull_meV_per_atom": 18, "magnetic_order": "antiferromagnetic"}, "notes_on_the_results": {"notes": ["The direction of the lowest principal value lies 20° from the normal to b and c.", "The conductivity would be 14% higher without four-phonon scattering, and unchanged in the relaxation-time approximation.", "Our own correction for the longest sound waves, which phono3py's mesh samples poorly, gives 14% of the conductivity.", "The grains' walls are taken to scatter every phonon. The conductivity in grains includes 0.46 W/(m K) of tunnelling, which was calculated again with the walls' scattering added to the modes' widths. The values by axis within one grain include tunnelling.", "Tunnelling isn't calculated again for the mean values without four-phonon scattering and with one isotope of each element, but is held at 0.45 W/(m K).", "By the fitted force constants, the lowest optical mode at Γ is 90 cm⁻¹, with 51% of its kinetic energy on Y, 31% on O (15% on O1) and 18% on Ge; and the lowest mode of the waves that double the cell, at q = (0, 0, 1/2), is 52 cm⁻¹, with 38% of its kinetic energy on Y, 31% on O (13% on O1) and 23% on Ge. A mode can be low because its atoms are heavy, so these shares needn't show which atom is held most loosely.", "A separate calculation of its harmonic spectrum, by frozen waves, found no imaginary mode at its own wavevectors."]}, "run_times": {"this_property": ["Drawing of randomly displaced supercells: 3 s on 4 vCPUs (Intel Xeon).", "r²SCAN+U single point, 74 runs (spin-polarised): from 30 s (96 atoms, 2×2×2 k-mesh) to 5.0 min (160 atoms, 2×2×2 k-mesh) on 16 vCPUs, summing to 2.4 h.", "PBEsol+U single point, 3 runs (32 atoms, spin-polarised): from 5 s (24 k-points) to 18 s (120 k-points) on 16 vCPUs (AMD EPYC), summing to 29 s.", "PBEsol+U search for the lowest filling of the orbitals (32 atoms, 8 k-points, spin-polarised, light settings): 19 s on 4 vCPUs (Intel Xeon).", "PBEsol+U relaxation (32 atoms, 24 k-points, spin-polarised, 7 steps): 40 s on 16 vCPUs (Intel Xeon).", "PBEsol+U single point with band energies, 2 runs (32 atoms, 120 k-points, spin-polarised): 28 s (bands at 77 k-points) and 41 s (bands at 30 k-points) on 16 vCPUs.", "PBEsol+U DFPT permittivity and Born charges with their ground state (32 atoms, 80 k-points, further k-points of its own for the field's response, spin-polarised): 3.1 min on 16 vCPUs (Intel Xeon).", "phono3py and FourPhonon, phonon Boltzmann transport with three-phonon scattering and randomly sampled four-phonon processes, after a fit of force constants to given forces (16 atoms, 441 three-phonon q-points): 10 min on 16 vCPUs (Intel Xeon).", "Together these used 43 vCPU-hours."]}}